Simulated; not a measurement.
{"material": "amorphous SiO₂/largely crystalline HfO₂ with an oxide layer of 75% Ag and 25% Be", "family": "dipole layers between amorphous silica and largely crystalline hafnia", "design": {"dopant": "Be", "codopant": "Ag", "share": 75}, "added_cations_1e14_per_cm2": {"Ag": 5.44, "Be": 1.81}, "method": "Learned potentials made this structure. NEP89 quenched the two films, and PET-MAD relaxed them, and then, with every mass set to 25 u, melted the middle of the stack at 5000 K, held it at 3200 K for 4.5 ps, cooled it to 1400 K in 9 ps and then to 100 K, and relaxed it. r²SCAN at 500 eV (PAW, Γ point, dipole correction) then relaxed it for up to 12 steps, towards 0.12 eV/Å. Atoms tagged 0 stayed where the potentials put them, and those tagged 2 moved as one body. The undoped stacks' and crystalline oxides' values were calculated beforehand in the DFT code, with the same PAW files. A threshold shift is the vacuum step of a blank, which is the same stack with a layer of HfO₂, less this stack's.", "check_against_measurements": "This method missed its check: for six elements, differences between mean shifts were 0.32 V off, where 0.25 was allowed and predicting no change gives 0.44. That supports a large change's direction, and not its size. The other quantities are unchecked. No measured shift was compared for Ag. No measured shift was compared for Be.", "limits": "There is no silicon channel, gate metal or fixed charge, and the layer was put at the interface by hand. The potentials have no explicit long-range electrostatics. PET-MAD's energies favour large dipoles more than r²SCAN's do, so it probably exaggerates differences between layers. The slab's free faces can set its gap. The melt's height is fixed by an assumed volume for each oxide, which the added thickness mostly repeats.", "note": "This is one small glass. Its step scatters from glass to glass by 0.6 to 1.2 V, depending on the layer, so only the mean of many is a prediction. A state's shares are as the DFT code divides it among the atoms, and another division would give other shares.", "zero_of_the_shifts": "The blank only adds HfO₂ to HfO₂, which should shift nothing, yet its vacuum step lies 0.26 ± 0.05 V from that of the stack with no layer, for an unknown cause. So the zero of these shifts is unsure by about that much, and those from the blank were mostly more negative than the measured ones.", "threshold_shift_of_all_cells_V": {"mean": -0.872, "standard_error": 0.078, "cells": 122, "mean_from_the_stack_with_no_layer": -0.612}, "r2SCAN": {"vacuum_step_hafnia_less_silica_eV": -1.768, "slab_gap_eV": 2.093, "highest_filled_state_shares": {"Si": 0.01, "O": 0.38, "Hf": 0.01, "Ag": 0.6, "Be": 0.0}, "lowest_empty_state_shares": {"Si": 0.03, "O": 0.33, "Hf": 0.02, "Ag": 0.62, "Be": 0.0}, "threshold_shift_V": 0.607, "largest_force_left_eV_per_angstrom": 0.098, "dopants": {"Ag": {"effective_coordination_number": 3.4, "oxygen_bond_angstrom": 2.377, "share_of_its_oxygens_on_Si": 0.74, "share_of_its_oxygens_on_Hf": 0.42}, "Be": {"effective_coordination_number": 3.44, "oxygen_bond_angstrom": 1.59, "share_of_its_oxygens_on_Si": 0.29, "share_of_its_oxygens_on_Hf": 0.86}}, "Si_O_Si_bridges": 41, "oxygens_on_one_Si": 15, "O_O_bonds": 0}, "structure_from_the_learned_potentials": {"cell_angstrom": [10.5, 10.5, 29.0], "elements": "Si Si O O Si O Si O Si Si O O O O O O Si O O Si O O Si O O O O O Si O O O O Si O O Si Si O O Si O Si Si O O Si Si O O O O O O Si O O O O O O O Si O O Si O Si Si O O Si O O O O O O Hf O Hf O O O Hf O O O O O O O Hf O O Hf O O O Hf O Hf Hf Hf Hf O Hf O Hf Hf O Hf O O O O O Hf O O Hf Hf O O Hf Hf O O O O O O O O O Hf Hf O O O Hf O Hf Hf Ag Ag Be O Be Ag O Ag Ag O Ag O O", "tags": "0101000011100001110111100100111111100110000111000101011000111001111011102221111221112111112212221111212212212112212121122121211112111222112111121111111111111", "positions_angstrom": [[4.026, 0.804, 6.339], [7.103, 5.705, 15.951], [7.85, 9.579, 5.493], [8.095, 4.336, 9.256], [6.425, 9.243, 6.251], [7.815, 1.216, 8.707], [9.622, 6.257, 6.168], [5.628, 2.714, 8.986], [5.048, 9.912, 11.294], [0.883, 1.91, 10.864], [1.002, 5.775, 12.027], [0.784, 2.546, 5.648], [5.471, 4.987, 5.699], [0.204, 5.222, 5.468], [9.85, 6.064, 7.787], [7.628, 6.824, 10.122], [6.693, 1.787, 9.807], [1.948, 9.716, 9.492], [6.724, 6.075, 7.76], [7.118, 5.597, 9.228], [10.383, 4.458, 9.915], [3.553, 4.012, 10.467], [0.271, 4.346, 12.434], [9.876, 7.841, 5.821], [8.093, 5.905, 5.659], [3.48, 10.344, 11.549], [2.8, 4.302, 5.587], [1.184, 4.244, 7.661], [8.95, 3.496, 10.433], [5.833, 0.567, 10.462], [1.42, 6.431, 9.464], [2.016, 1.821, 9.696], [1.864, 9.892, 19.183], [4.668, 4.004, 9.342], [5.684, 5.206, 9.897], [3.598, 0.368, 7.872], [8.024, 10.09, 8.616], [0.911, 6.993, 10.946], [5.103, 8.452, 10.629], [4.524, 2.376, 6.183], [1.084, 0.961, 5.951], [5.212, 10.276, 5.867], [9.383, 9.387, 6.063], [8.409, 8.012, 10.871], [7.173, 4.516, 17.031], [0.966, 0.39, 11.598], [1.238, 4.073, 6.049], [2.177, 0.593, 8.661], [4.113, 4.438, 7.84], [8.921, 1.505, 14.947], [6.049, 7.687, 5.852], [1.175, 3.039, 12.002], [2.629, 0.649, 5.471], [8.215, 9.415, 10.085], [8.7, 0.418, 16.144], [6.734, 9.429, 7.853], [9.28, 9.691, 7.668], [1.032, 0.646, 7.539], [7.539, 2.62, 10.895], [9.892, 2.099, 10.318], [1.852, 8.19, 11.542], [10.432, 10.447, 5.37], [4.257, 4.004, 6.283], [4.528, 0.349, 15.002], [7.983, 5.717, 14.576], [2.066, 9.745, 11.106], [9.968, 7.623, 10.787], [0.467, 5.274, 8.681], [5.32, 9.592, 14.356], [7.935, 8.023, 12.42], [6.678, 8.981, 14.907], [6.55, 6.152, 6.166], [5.535, 9.792, 22.818], [8.001, 8.373, 21.476], [2.986, 9.916, 22.932], [10.207, 7.484, 14.221], [5.636, 9.858, 12.795], [0.344, 1.157, 20.995], [0.888, 4.54, 18.529], [0.008, 9.944, 22.974], [9.837, 1.369, 22.622], [0.55, 7.67, 16.499], [0.31, 8.242, 20.938], [9.295, 8.464, 18.602], [9.604, 4.707, 22.489], [1.112, 4.697, 16.627], [0.31, 4.41, 14.042], [2.266, 1.065, 16.656], [8.353, 2.314, 18.738], [0.369, 4.694, 20.846], [3.097, 6.573, 22.859], [8.025, 4.521, 21.305], [4.465, 4.203, 19.055], [0.6, 3.032, 22.768], [8.47, 6.399, 22.949], [6.757, 9.977, 21.248], [2.657, 3.296, 19.262], [5.356, 7.99, 17.751], [0.571, 2.5, 18.599], [0.853, 6.022, 15.164], [5.565, 1.317, 21.013], [0.683, 8.259, 18.376], [4.24, 8.255, 22.37], [1.93, 3.028, 21.242], [2.741, 1.379, 18.47], [2.753, 8.282, 20.956], [1.642, 9.979, 21.325], [7.281, 6.412, 19.408], [4.292, 1.069, 22.622], [6.318, 1.36, 18.458], [6.96, 10.01, 19.236], [9.662, 8.048, 22.526], [0.41, 6.459, 22.83], [5.293, 5.205, 20.773], [2.83, 4.82, 21.015], [4.53, 2.403, 17.953], [5.818, 1.759, 23.63], [3.987, 8.746, 18.966], [9.214, 4.152, 11.979], [8.688, 2.979, 23.33], [6.966, 6.347, 21.432], [7.921, 4.296, 18.869], [8.076, 0.889, 21.901], [6.235, 3.288, 19.449], [4.36, 4.956, 22.524], [8.229, 7.823, 14.414], [9.134, 9.425, 15.485], [9.821, 0.605, 17.3], [7.204, 0.653, 16.808], [3.516, 3.033, 22.693], [4.405, 0.096, 18.691], [1.506, 6.572, 19.145], [9.59, 5.16, 18.437], [5.588, 6.785, 22.806], [2.77, 1.164, 21.101], [1.723, 6.483, 21.261], [4.075, 6.852, 16.2], [5.305, 8.37, 20.603], [6.048, 4.312, 23.31], [7.726, 7.118, 16.563], [7.392, 8.084, 18.321], [3.969, 5.586, 17.811], [2.867, 9.929, 15.668], [6.877, 2.826, 22.391], [10.366, 0.696, 13.546], [5.71, 6.89, 12.116], [9.752, 1.74, 18.31], [1.254, 9.652, 14.686], [0.126, 8.712, 15.242], [3.424, 5.142, 12.289], [5.592, 5.916, 15.432], [0.565, 2.457, 15.713], [8.252, 3.431, 14.145], [4.171, 8.442, 14.769], [3.777, 6.898, 9.752], [2.893, 8.492, 17.208], [2.748, 6.187, 14.847]]}, "structure_after_r2SCAN": {"cell_angstrom": [10.5, 10.5, 29.0], "elements": "Si Si O O Si O Si O Si Si O O O O O O Si O O Si O O Si O O O O O Si O O O O Si O O Si Si O O Si O Si Si O O Si Si O O O O O O Si O O O O O O O Si O O Si O Si Si O O Si O O O O O O Hf O Hf O O O Hf O O O O O O O Hf O O Hf O O O Hf O Hf Hf Hf Hf O Hf O Hf Hf O Hf O O O O O Hf O O Hf Hf O O Hf Hf O O O O O O O O O Hf Hf O O O Hf O Hf Hf Ag Ag Be O Be Ag O Ag Ag O Ag O O", "tags": "0101000011100001110111100100111111100110000111000101011000111001111011102221111221112111112212221111212212212112212121122121211112111222112111121111111111111", "positions_angstrom": [[4.026, 0.804, 6.339], [7.359, 5.759, 15.898], [7.85, 9.579, 5.493], [8.126, 4.314, 9.238], [6.425, 9.243, 6.251], [7.815, 1.216, 8.707], [9.622, 6.257, 6.168], [5.628, 2.714, 8.986], [5.078, 9.858, 11.155], [0.92, 1.907, 10.848], [1.036, 5.787, 12.016], [0.784, 2.546, 5.648], [5.471, 4.987, 5.699], [0.204, 5.222, 5.468], [9.85, 6.064, 7.787], [7.688, 6.803, 10.095], [6.708, 1.803, 9.798], [1.956, 9.714, 9.487], [6.724, 6.075, 7.76], [7.148, 5.577, 9.212], [10.398, 4.466, 9.926], [3.567, 4.065, 10.474], [0.328, 4.341, 12.399], [9.876, 7.841, 5.821], [8.093, 5.905, 5.659], [3.54, 10.312, 11.528], [2.8, 4.302, 5.587], [1.184, 4.244, 7.661], [8.975, 3.485, 10.431], [5.853, 0.588, 10.449], [1.452, 6.41, 9.444], [2.047, 1.832, 9.682], [2.167, 9.96, 19.097], [4.682, 4.015, 9.342], [5.728, 5.186, 9.901], [3.598, 0.368, 7.872], [8.024, 10.09, 8.616], [0.965, 6.995, 10.92], [5.101, 8.473, 10.362], [4.524, 2.376, 6.183], [1.084, 0.961, 5.951], [5.212, 10.276, 5.867], [9.383, 9.387, 6.063], [8.477, 7.996, 10.827], [7.466, 4.582, 16.988], [1.028, 0.39, 11.584], [1.238, 4.073, 6.049], [2.177, 0.593, 8.661], [4.113, 4.438, 7.84], [9.094, 1.532, 14.881], [6.049, 7.687, 5.852], [1.233, 3.043, 11.968], [2.629, 0.649, 5.471], [8.224, 9.411, 10.081], [8.959, 0.443, 16.08], [6.734, 9.429, 7.853], [9.28, 9.691, 7.668], [1.032, 0.646, 7.539], [7.563, 2.623, 10.894], [9.926, 2.094, 10.31], [1.909, 8.18, 11.533], [10.432, 10.447, 5.37], [4.257, 4.004, 6.283], [4.734, 0.393, 14.727], [8.222, 5.755, 14.525], [2.116, 9.732, 11.094], [10.041, 7.654, 10.712], [0.467, 5.274, 8.681], [5.559, 9.599, 14.209], [8.047, 7.973, 12.382], [6.969, 9.148, 14.775], [6.55, 6.152, 6.166], [5.86, 9.86, 22.73], [8.325, 8.441, 21.388], [3.31, 9.984, 22.843], [10.429, 7.553, 14.107], [5.745, 9.611, 12.612], [0.67, 1.241, 20.904], [1.233, 4.616, 18.404], [0.333, 10.012, 22.886], [10.161, 1.437, 22.534], [0.833, 7.666, 16.381], [0.629, 8.3, 20.856], [9.598, 8.507, 18.464], [9.928, 4.775, 22.401], [1.412, 4.818, 16.51], [0.426, 4.399, 14.016], [2.584, 1.119, 16.555], [8.677, 2.37, 18.656], [0.697, 4.76, 20.766], [3.421, 6.642, 22.771], [8.349, 4.589, 21.217], [4.766, 4.253, 18.982], [0.925, 3.1, 22.68], [8.794, 6.467, 22.861], [7.081, 10.046, 21.16], [2.961, 3.352, 19.184], [5.618, 8.009, 17.678], [0.899, 2.56, 18.447], [1.087, 6.063, 14.988], [5.889, 1.385, 20.925], [0.996, 8.313, 18.242], [4.564, 8.324, 22.282], [2.254, 3.096, 21.154], [3.029, 1.438, 18.368], [3.077, 8.351, 20.868], [1.966, 10.047, 21.237], [7.611, 6.488, 19.326], [4.616, 1.137, 22.534], [6.614, 1.422, 18.405], [7.266, 10.063, 19.166], [9.986, 8.116, 22.438], [0.734, 6.527, 22.742], [5.613, 5.273, 20.688], [3.155, 4.889, 20.927], [4.834, 2.468, 17.887], [6.142, 1.828, 23.542], [4.277, 8.805, 18.867], [9.263, 4.132, 11.983], [9.012, 3.047, 23.242], [7.29, 6.416, 21.344], [8.246, 4.346, 18.808], [8.4, 0.957, 21.812], [6.55, 3.35, 19.396], [4.684, 5.024, 22.436], [8.451, 7.865, 14.346], [9.398, 9.449, 15.442], [10.115, 0.663, 17.198], [7.475, 0.658, 16.779], [3.841, 3.101, 22.605], [4.71, 0.149, 18.595], [1.809, 6.649, 19.054], [9.923, 5.186, 18.373], [5.913, 6.853, 22.718], [3.094, 1.233, 21.013], [2.048, 6.551, 21.173], [4.272, 6.86, 16.106], [5.615, 8.453, 20.518], [6.373, 4.38, 23.222], [7.957, 7.197, 16.474], [7.679, 8.155, 18.234], [4.186, 5.621, 17.758], [3.132, 9.982, 15.55], [7.202, 2.894, 22.303], [10.471, 0.704, 13.48], [5.743, 6.941, 11.961], [10.07, 1.801, 18.2], [1.514, 9.673, 14.612], [0.37, 8.736, 15.151], [3.558, 5.153, 12.333], [5.831, 5.948, 15.428], [0.854, 2.507, 15.563], [8.333, 3.443, 14.134], [4.468, 8.458, 14.773], [3.775, 6.875, 9.711], [3.134, 8.554, 17.122], [3.002, 6.186, 14.666]]}, "run_times": ["melt and quench of 2 cells with the learned potential PET-MAD, 64 runs (157 atoms): 2,013 to 5,368 s each on 4 vCPUs (AMD EPYC, Intel Xeon).", "r²SCAN relaxation, 124 runs (157 atoms): 107 to 749 s each on 16 vCPUs (AMD EPYC, Intel Xeon).", "HSE06 single point, 4 runs (157 atoms): 592 to 692 s each on 16 vCPUs (AMD EPYC)."]}